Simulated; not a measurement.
{"formula": "Ca2GeTe3", "space_group": "Immm", "property": "infrared spectrum", "method": {"name": "r²SCAN+rVV10, from the harmonic vibrations at Γ and the Born charges, with the response to a field in r²SCAN", "program": "dft", "known_error": "In our tests of r²SCAN on 200 measured infrared and Raman lines of 41 crystals, half of the frequencies were within 1.6% and nine in ten within 7%, soft ones worst, but no intensity was compared with a measurement."}, "notes": ["By symmetry, the optical modes are 2Ag + 2B2g + 2B3g, seen in Raman spectra alone; and 3B1u + 3B2u + 3B3u, seen in infrared spectra alone.", "Only a few kinds of bond are examined in naming a mode's motion, so it may also stretch others.", "The lines are at their harmonic, transverse frequencies, and a negative one is imaginary. Stability away from Γ wasn't calculated. Intensities are areas, averaged over directions and for a mole of the formula as it's written. A relative one has the largest as 100, and is null where symmetry forbids the line. Brackets give the direction of the field that is absorbed. Only the main shares of the kinetic energy are given.", "The values leave out spin–orbit coupling.", "The remaining notes are on the crystal's structure and ground state.", "The gap in r²SCAN+rVV10 is typically 20 to 30% too narrow, by our tests."], "caution": "Some of these results are doubtful; see the notes after them.", "values": {"infrared_active_lines": 9, "strongest_line_cm-1": null, "as_calculated_for_the_unstable_structure": {"strongest_line_cm-1": null, "its_intensity_km_per_mol": null, "total_intensity_km_per_mol": 2936, "highest_polar_longitudinal_frequency_cm-1": 216, "lines": [{"frequency_cm-1": -97, "symmetry": "B2u (∥ b)", "relative_intensity": 100, "raman_active": false, "kinetic_energy": "Ge 67%, Te 33%"}, {"frequency_cm-1": -27, "symmetry": "B3u (∥ a)", "relative_intensity": 49, "raman_active": false, "kinetic_energy": "Ge 84%, Te 15%"}, {"frequency_cm-1": 66, "symmetry": "B2u (∥ b)", "relative_intensity": 0, "raman_active": false, "kinetic_energy": "Te 71%, Ge 19%"}, {"frequency_cm-1": 72, "symmetry": "B3g", "relative_intensity": null, "raman_active": true, "kinetic_energy": "Te 80%, Ca 20%"}, {"frequency_cm-1": 84, "symmetry": "B3u (∥ a)", "relative_intensity": 3, "raman_active": false, "kinetic_energy": "Te 88%"}, {"frequency_cm-1": 91, "symmetry": "B2g", "relative_intensity": null, "raman_active": true, "kinetic_energy": "Te 91%"}, {"frequency_cm-1": 95, "symmetry": "B1u (∥ c)", "relative_intensity": 25, "raman_active": false, "kinetic_energy": "Te 76%, Ge 17%"}, {"frequency_cm-1": 104, "symmetry": "Ag", "relative_intensity": null, "raman_active": true, "kinetic_energy": "Te 96%"}, {"frequency_cm-1": 111, "symmetry": "B1u (∥ c)", "relative_intensity": 15, "raman_active": false, "kinetic_energy": "Ge 65%, Te 35%"}, {"frequency_cm-1": 153, "symmetry": "B2g", "relative_intensity": null, "raman_active": true, "kinetic_energy": "Ca 91%", "motion": "stretches Ca–Te"}, {"frequency_cm-1": 165, "symmetry": "B3u (∥ a)", "relative_intensity": 34, "raman_active": false, "kinetic_energy": "Ca 75%, Te 25%", "motion": "stretches Ca–Te"}, {"frequency_cm-1": 177, "symmetry": "B1u (∥ c)", "relative_intensity": 31, "raman_active": false, "kinetic_energy": "Ca 78%, Te 18%", "motion": "stretches Ca–Te"}, {"frequency_cm-1": 185, "symmetry": "Ag", "relative_intensity": null, "raman_active": true, "kinetic_energy": "Ca 96%", "motion": "stretches Ca–Te"}, {"frequency_cm-1": 192, "symmetry": "B2u (∥ b)", "relative_intensity": 29, "raman_active": false, "kinetic_energy": "Ca 75%, Te 25%", "motion": "stretches Ca–Te"}, {"frequency_cm-1": 198, "symmetry": "B3g", "relative_intensity": null, "raman_active": true, "kinetic_energy": "Ca 80%, Te 20%", "motion": "stretches Ca–Te"}]}}, "structure": {"cell": {"a": 4.404, "b": 6.221, "c": 13.285}, "sites": [["Ca", "4i", 0, 0, 0.3322], ["Ge", "2a", 0, 0, 0], ["Te", "2d", 0.5, 0, 0.5], ["Te", "4j", 0.5, 0, 0.1579]], "relaxed_in": "r²SCAN+rVV10", "starting_structure": "a calculated one from the Alexandria database"}, "ground_state": {"method": "r²SCAN+rVV10", "program": "dft", "energy_above_hull_meV_per_atom": 71, "magnetic_order": "none"}, "notes_on_the_results": {"notes": ["The mode at 97i cm⁻¹ would give the strongest line if its frequency were real. No line or strength counts as a value, since the structure is unstable.", "The Born charges, as means over directions and each element's atoms, are 2.32 for Ca, 5.35 for Ge and −3.33 for Te. A line's dipole needn't follow from the mean Born charges, since their principal values run from 3.46 to 7.22 for Ge and from −6.86 to −2.18 for Te.", "An imaginary frequency means that in r²SCAN+rVV10 the crystal would distort along that vibration. Moving the atoms along the vibration at 97i cm⁻¹ would lower the space group to Imm2."]}, "run_times": {"this_property": ["r²SCAN+rVV10 finite-difference Γ-point phonons with their ground state (6 atoms, 135 k-points): 56 s on 16 vCPUs (Intel Xeon).", "r²SCAN DFPT permittivity and Born charges with their ground state (6 atoms, 135 k-points, 540-point k-mesh for the density and further k-points of its own for the field's response): 52 s on 16 vCPUs (Intel Xeon).", "Together these used 29 vCPU-minutes."]}}